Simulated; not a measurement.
{"formula": "Ti5In2Ga", "space_group": "I4/mmm", "property": "plasma frequency and Fermi velocity", "method": {"name": "r²SCAN", "program": "The DFT code and BoltzTraP2 26.3.1", "known_error": "In our tests on 28 metals, its plasma frequencies missed the measured ones by 13% in the median and were mostly too high, most of all in the magnets Fe and FeSn, at 1.7 and 2.6 times the measured."}, "notes": ["BoltzTraP2 interpolated the bands from 507 irreducible k-points. The sums over the Fermi surface are at 300 K, without spin–orbit coupling. The plasma frequency is Drude's, unscreened. All electrons are taken to have one mean free path λ, which isn't calculated. Correlations that make electrons heavier are left out.", "These are the figures of the magnetic order that is given, and can change much with that order.", "The remaining notes are on the crystal's structure and ground state.", "r²SCAN can give a metal moments that are too large, or that the real one lacks, and can choose the wrong order."], "caution": "The crystal's structure or ground state is in some doubt; see the notes after the results.", "structure": {"cell": {"a": 4.092, "c": 17.007}, "sites": [["Ti", "2a", 0, 0, 0], ["Ti", "8g", 0, 0.5, 0.1168], ["In", "4e", 0, 0, 0.2492], ["Ga", "2b", 0, 0, 0.5]], "relaxed_in": "r²SCAN", "starting_structure": "a calculated one from the Alexandria database"}, "values": {"plasma_frequency_eV": 2.25, "rms_fermi_velocity_1e5_m_per_s": 2.09, "resistivity_times_mean_free_path_1e-16_ohm_m2": 23.0, "lowest_plasma_frequency_eV": 1.41, "highest_plasma_frequency_eV": 2.57, "resistivity_times_mean_free_path_along_best_axis_1e-16_ohm_m2": 18.6, "resistivity_times_mean_free_path_along_worst_axis_1e-16_ohm_m2": 43.6}, "ground_state": {"method": "r²SCAN", "program": "dft", "energy_above_hull_meV_per_atom": 35, "magnetic_order": "antiferromagnetic", "kind_of_order_is_decided_in_this_method": false}, "notes_on_the_results": {"notes": ["The plasma frequency is 2.57 eV in the ab plane and 1.41 along c, with a root mean square of 2.25. On their own k-mesh, these sums have 0.79 states per eV and atom at the Fermi level.", "The resistivity times λ is 18.6 × 10⁻¹⁶ Ω m² in the ab plane and 43.6 along c, with a harmonic mean of 23.0.", "The remaining notes are on the crystal's structure and ground state.", "The magnetic order is undecided, since the lowest states are too close to rank with confidence."]}, "run_times": {"this_property": ["r²SCAN single point with band energies, 7 runs (16 atoms, 288 k-points, spin-polarised): from 18 s (bands at 40 k-points) to 89 s (bands at 320 k-points) on 16 vCPUs (AMD EPYC), summing to 6.7 min.", "BoltzTraP2, band interpolation and Boltzmann transport, 4 runs (16 atoms, 24 bands): from 6 s (40 irreducible k-points) to 10 s (507 irreducible k-points) on 4 vCPUs (AMD EPYC), summing to 29 s.", "Together these used 1.8 vCPU-hours."]}}